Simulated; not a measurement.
{"formula": "KBeP3O9", "space_group": "P2_12_12_1", "property": "relaxed structure and formation energy", "method": {"name": "r²SCAN", "program": "dft", "known_error": "On oxides and halides in our tests, it missed measured formation enthalpies by 0.07 eV per atom and volumes by 1% on average. Its competing phases and elements may have used any of our builds. Put on one zero, their energies agreed within 0.13 meV per atom in nine of ten, but about one magnetic run in fifty ended in another state."}, "notes": ["A learned potential took the relaxation's first steps, and DFT finished it. No distortion of lower symmetry was looked for, except any that an order of spins or orbitals brings, so the crystal may be unstable against one.", "The hull is built from a list of measured and predicted phases of these elements, in the same method. Most of those were relaxed by a learned potential and then loosely by DFT, which in a few left the potential's cell as it was.", "A label such as P1 counts that element's sites, in the structure's order.", "The formation energy is relative to bcc K, hcp Be, black P (measured enthalpies usually start from red P or else from white P, which lies higher) and O₂ molecules.", "Our list of phases has no other structure of this formula, so none was compared.", "The gap in r²SCAN is typically 20 to 30% too narrow, by our tests."], "values": {"formation_energy_eV_per_atom": -2.488, "energy_above_hull_meV_per_atom": 0, "cohesive_energy_eV_per_atom": 5.37, "band_gap_eV": 6.43, "gap_is_direct": true, "least_direct_gap_eV": 6.43, "density_g_per_cm3": 2.44, "volume_Å3_per_atom": 13.84, "magnetic_order": "none", "dimensions_of_bonding": 3, "is_polar": false, "nearest_neighbours_Å": {"P–O": 1.47, "Be–O": 1.6, "K–O": 2.72}, "neighbours": {"K": "7 O at 2.72 to 3.09 Å [2 more O at 3.54 to 3.64 Å]", "Be": "4 O (2 at 1.60 and 2 at 1.63 Å) [BeO₄ tetrahedron]", "P1, P2 and P3": "4 O at 1.47 to 1.62 Å", "O1 and O3": "2 P at 1.58 to 1.62 Å (130 to 131° apart)", "O2 and O4": "1 P at 1.50 Å, 1 Be at 1.63 Å and 1 K at 2.96 to 3.05 Å", "O5": "2 P at 1.59 and 1.62 Å (132° apart) and 1 K at 3.09 Å", "O6 and O9": "1 P at 1.48 to 1.50 Å and 1 Be at 1.60 Å", "O7 and O8": "1 P at 1.47 Å and 2 K at 2.72 to 2.83 Å"}, "shortest_distances_of_other_pairs_Å": {"K–Be": 3.82}, "lowest_mixture_of_other_formulas": [{"formula": "BeP2O6", "space_group": "P2_1/c", "share_of_atoms": 0.643, "formation_energy_eV_per_atom": -2.503, "structure_is_from": "the Materials Project"}, {"formula": "KPO3", "space_group": "P2_1/c", "share_of_atoms": 0.357, "formation_energy_eV_per_atom": -2.45, "structure_is_from": "the Materials Project"}], "energy_above_that_mixture_meV_per_atom": -4}, "measured": ["Measured at an unlisted temperature: a = 7.855 Å, b = 8.610 Å and c = 11.399 Å (Zeitschrift für Kristallographie 177, 139, 1986; COD 1007263). The relaxed volume is 0.5% larger. In the measured cell, the relaxed fractional coordinates put every atom within 0.02 Å of its measured place.", "Measured: volume 13.77 Å³/atom (diffraction)."], "structure": {"cell": {"a": 7.864, "b": 8.609, "c": 11.447}, "sites": [["K", "4a", 0.0021, 0.202, 0.0693], ["Be", "4a", 0.1803, 0.2921, 0.3726], ["P", "4a", 0.1809, 0.5043, 0.703], ["P", "4a", 0.1901, 0.9962, 0.7992], ["P", "4a", 0.1916, 0.7946, 0.1178], ["O", "4a", 0.0032, 0.9233, 0.8006], ["O", "4a", 0.0144, 0.8566, 0.1263], ["O", "4a", 0.1859, 0.0787, 0.6724], ["O", "4a", 0.1909, 0.1398, 0.2883], ["O", "4a", 0.2027, 0.6505, 0.2037], ["O", "4a", 0.2038, 0.57, 0.8231], ["O", "4a", 0.2143, 0.6005, 0.5992], ["O", "4a", 0.2171, 0.1112, 0.8928], ["O", "4a", 0.2398, 0.2454, 0.5016]], "relaxed_in": "r²SCAN", "before_relaxation": {"source": "a measured one from the Crystallography Open Database", "space_group": "P2_12_12_1", "cell": {"a": 7.855, "b": 8.61, "c": 11.399}, "sites": [["K", "4a", 0.0016, 0.2031, 0.0686], ["Be", "4a", 0.1792, 0.2921, 0.3718], ["P", "4a", 0.1811, 0.5036, 0.7024], ["P", "4a", 0.19, 0.9963, 0.7987], ["P", "4a", 0.1921, 0.7942, 0.1177], ["O", "4a", 0.0033, 0.9242, 0.8001], ["O", "4a", 0.0152, 0.8551, 0.1269], ["O", "4a", 0.1863, 0.0789, 0.6719], ["O", "4a", 0.1914, 0.1391, 0.2883], ["O", "4a", 0.2041, 0.651, 0.2037], ["O", "4a", 0.2059, 0.5691, 0.8237], ["O", "4a", 0.2151, 0.5997, 0.6], ["O", "4a", 0.2174, 0.1109, 0.892], ["O", "4a", 0.2394, 0.2461, 0.5018]]}}, "notes_on_the_results": {"notes": ["Through its 4 O, Be shares corners with 4 P. Through their 4 O, P1 and P2 each share corners with 1 Be and 2 P (P–O–P 130 to 132°). Through its 4 O, P3 shares corners with 2 Be and 2 P (P–O–P 130 to 132°). That count leaves out K.", "The relaxed crystal is itself among the listed phases, one from the Materials Project, and the Materials Project or the COD lists a sample in its space group.", "No moments survive from a start with parallel spins.", "The band gap is direct, at Γ."]}, "run_times": {"relaxation_and_ground_state": ["The learned potential PET-MAD, first guess at the structure, which DFT may not use (56 atoms): 21 s on 4 vCPUs (AMD EPYC).", "r²SCAN single point, 2 runs (56 atoms): 24 s (18 k-points, spin-polarised) and 29 s (72 k-points) on 16 vCPUs (AMD EPYC).", "r²SCAN relaxation (56 atoms, 18 k-points, 6 steps): 26 s on 16 vCPUs (AMD EPYC).", "r²SCAN single point with band energies, 2 runs (56 atoms, 18 k-points): 18 s (bands at 4 k-points) and 45 s (bands at 47 k-points) on 16 vCPUs (AMD EPYC).", "Together these used 39 vCPU-minutes."]}}